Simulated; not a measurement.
{"formula": "CuNbO3", "space_group": "P2_1/c", "property": "pair of antisites", "of": {"defect": "Cu and Nb on each other's sites", "ends_as": "another defect, in which an exchanged atom lies far from the site that it was given", "charge": 0}, "method": {"name": "r²SCAN supercell, relaxed in a fixed cell", "program": "dft", "known_error": "It wasn't checked against measurement; in seven tests a larger cell changed it by up to 0.34 eV, and may change it by more where the two atoms aren't neighbours or leave their sites."}, "notes": ["Two nearby atoms of unlike elements, from among Cu and Nb, were exchanged in a supercell of 80 atoms that repeats every 10.2 Å, and all atoms were relaxed in the fixed cell.", "Only the neutral defect was calculated, though in a crystal with a gap a charged one may cost less.", "The remaining notes are on the crystal's structure and ground state.", "A real form can lie above another if it is made at high pressure or temperature. DFT can also misrank two forms, as r²SCAN puts rutile above anatase, and hcp Co above bcc.", "r²SCAN binds monovalent Cu in oxides too weakly against divalent Cu and the metal, by about 0.1 eV for each Cu atom in our test against measurement. So it makes Cu₂O unstable against CuO and Cu, though the real one is stable.", "r²SCAN puts Cu's and Ag's filled d levels too high, so such a compound's gap is typically 0.8 to 1.5 eV too narrow, and can close."], "caution": "The crystal's structure or ground state is in some doubt; see the notes after the results.", "structure": {"cell": {"a": 5.65, "b": 5.115, "c": 7.685, "beta": 95.35}, "sites": [["Cu", "4e", 0.2403, 0.2303, 0.0025], ["Nb", "4e", 0.2584, 0.732, 0.2815], ["O", "4e", 0.0527, 0.0646, 0.8079], ["O", "4e", 0.247, 0.6215, 0.0056], ["O", "4e", 0.437, 0.0549, 0.1917]], "relaxed_in": "r²SCAN", "starting_structure": "a measured one from the Crystallography Open Database"}, "values": {"energy_to_exchange_two_nearby_atoms_eV": 0.93}, "ground_state": {"method": "r²SCAN", "program": "dft", "energy_above_hull_meV_per_atom": 73, "magnetic_order": "none"}, "notes_on_the_results": {"notes": ["The cheapest pair is Cu–Nb (3.40 Å), whose exchange takes 0.93 eV.", "The exchanged Nb ends 1.1 Å from the site that it was given, so the energy is that of what the swap turns into, and not of a plain pair of antisites. The distances that shorten by 0.4 Å or more, to under 3.6 Å, are 3 Nb–O from 2.82 to 1.94 Å, 1 Cu–Nb from 3.40 to 2.81 Å, 1 Cu–Nb from 3.87 to 3.28 Å, 2 Cu–Nb from 3.83 to 3.41 Å and 1 Cu–Cu from 3.74 to 3.26 Å. One Nb atom moves by 1.1 Å.", "The crystal's gap in r²SCAN is 0.83 eV, and the swap leaves no level deep in it, and no free electrons or holes. Its filled levels lie up to about 0.1 eV above the valence band.", "A learned potential (PET-OMat) gave DFT its first guesses, and found no other low minimum by pushing the atoms around this pair, leaving aside any in which it goes back. Also relaxed: another Cu–Nb (3.40 Å), at the same energy; Cu–Nb (3.34 Å), 0.64 eV higher; another Cu–Nb (3.34 Å), 0.64 eV higher; Cu–Nb (3.33 Å), 0.72 eV higher; another Cu–Nb (3.33 Å), 0.72 eV higher; Cu–Nb (3.24 Å), 0.98 eV higher; another Cu–Nb (3.24 Å), 0.98 eV higher; Cu–Nb (3.15 Å), 1.01 eV higher; another Cu–Nb (3.15 Å), 1.01 eV higher; Cu–Nb (2.92 Å), 1.02 eV higher; another Cu–Nb (2.92 Å), 1.02 eV higher.", "The remaining notes are on the crystal's structure and ground state.", "The crystal's relaxation began in space group Pc with 20 atoms in the primitive cell, and ended within 0.03 Å of the higher symmetry of space group P2_1/c.", "Another structure of this formula, a measured one (COD 1530352) in space group C2/m, lies 41 meV per atom below the crystal."]}, "run_times": {"this_property": ["The learned potential PET-OMat, relaxations of a supercell with an antisite pair (80 atoms, 12 defect positions): 2.0 min on 16 vCPUs (AMD EPYC).", "r²SCAN relaxation in a fixed cell, 13 runs (80 atoms, 16 k-points): from 83 s (6 steps) to 2.3 min (9 steps) on 16 vCPUs (AMD EPYC), summing to 25 min.", "r²SCAN single point, 27 runs: from 25 s (20 atoms, 192 k-points) to 4.6 min (80 atoms, 48 k-points) on 16 vCPUs, summing to 55 min.", "r²SCAN single point (20 atoms, 64 k-points): 23 s on 4 vCPUs (AMD EPYC).", "Together these used 22 vCPU-hours.", "Its runs, timed or not, include those on the perfect crystal."]}}